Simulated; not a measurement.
{"formula": "RbCl", "space_group": "Fm-3m", "property": "the electronic and static permittivities, Born charges and optical vibrations at Γ", "method": {"name": "the dielectric response, starting from the crystal as relaxed in B3LYP", "program": "our DFT code", "run_in": "B3LYP", "as_run": ["Our DFT code calculated the response to a field and the vibrations at Γ by perturbation theory in B3LYP, for the relaxed crystal."], "by_quantity": ["birefringence: B3LYP, of the electrons alone, at long wavelengths; in size", "refractive index: B3LYP, of the electrons alone, at long wavelengths"], "in_general": "Perturbation theory gives the electronic permittivity and, except in most magnets, the Born charges. Where it can't take the ground state's functional, another stands in. Harmonic vibrations give the ions' part. Against measurements, r²SCAN's electronic permittivity was typically 5% off (HSE06's 2%), at worst 31% high or 66% low, and the top frequency 3%. Across 120 crystals, r²SCAN's static permittivity was typically 4% off below 20, and 21% above. Our DFT code gives the electrons' response and force constants. A repeat uses VASP. Our own scripts take slopes where runs give only forces or Berry phases, impose symmetry and sum rules, find the modes, and apply Gonze and Lee's formulas."}, "notes": ["Our DFT code calculated the response to a field and the vibrations at Γ by perturbation theory in B3LYP, for the relaxed crystal."], "structure": {"cell": {"a": 6.737}, "sites": [["Rb", "4a", 0, 0, 0], ["Cl", "4b", 0.5, 0.5, 0.5]], "relaxed_in": "B3LYP", "starting_structure": "a measured one from the Crystallography Open Database"}, "values": {"electronic_permittivity": 2.16, "static_permittivity": 5.4, "refractive_index": 1.471, "birefringence": 0, "lowest_optical_vibration_at_Γ_in_cm⁻¹": 102, "highest_vibration_at_Γ_without_the_longitudinal_shift_in_cm⁻¹": 102, "highest_vibration_at_Γ_with_the_longitudinal_shift_in_cm⁻¹": 162}, "notes_on_the_results": {"notes": ["Electronic permittivity ε∞, with the ions held: 2.16. Well below the gap and above the vibrations, the mean gives a refractive index of 1.471.", "Born charges in e, as means over directions: Rb +1.15, Cl −1.15.", "Static permittivity, with the ions free and the cell held: 5.45. The ions' part comes from the vibration at 102 cm⁻¹, whose kinetic energy is 71% Cl and 29% Rb.", "Optical vibrations at Γ, without the longitudinal shift, in cm⁻¹: 102* (×3). Those marked * are infrared-active. With the field that a long polar wave brings, the highest frequency in any direction is 162 cm⁻¹."]}, "run_times": {"this_calculation": ["Our DFT code, B3LYP DFPT Γ-point phonons with their ground state (2 atoms, 5×5×5 k-mesh): 95 s on 16 vCPUs (Intel Xeon).", "Our DFT code, B3LYP single point (2 atoms, 3×3×3 k-mesh): 2 s on 16 vCPUs (Intel Xeon).", "Our DFT code, B3LYP DFPT permittivity and Born charges with their ground state (2 atoms, 3×3×3 k-mesh): 12 s on 16 vCPUs (Intel Xeon).", "Together these used 29 vCPU-minutes."]}}